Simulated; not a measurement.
{"material": "amorphous Hf₀.₉Al₀.₁O₁.₁₉N₀.₅₁ on 4H-SiC", "family": "amorphous insulators on GaN and silicon carbide", "design": {"channel": "4H-SiC", "host": "Hf", "guest": "Al", "share": 0.1, "nitrogen": 0.3}, "what": "one cell of amorphous Hf₀.₉Al₀.₁O₁.₁₉N₀.₅₁", "formula": "Al4Hf35N20O46", "method": "Quenched from the melt with the learned potential PET-MAD, which also gave the vibrations, and relaxed with its cell in r²SCAN (our DFT code). The gap with vibrations is from one snapshot, so its difference from the gap at rest is noisy. A gap is at Γ. It passes over one filled level for every 20 anions, and up to as many empty ones that are spread over fewer than ten atoms. The optical permittivity is from r²SCAN in VASP.", "check_against_measurements": {"summary": "Barriers for holes were compared with 18 photoemission values from three groups, mostly of simple oxides on GaN. A change of insulator within one group's values was 0.63 eV off, against 1.03 eV for predicting no change, but among the metal oxides alone it was hardly better than predicting no change. Barriers for electrons failed the same check (1.6 eV off, no better than no change), and oxynitrides, the interface's own dipole and the other properties are unchecked.", "properties": {"barrier for holes": {"bar": "missed, with an error in a change of 0.63 eV, where 0.5 was allowed and predicting no change gives 1.03", "least_change_taken_as_resolved": "0.65 eV"}}, "failed": {"barrier for electrons": "an error in a change of 1.63 eV, against a bar of 0.50 and 1.60 for predicting no change"}}, "known_limit": "Against 12 measured cases on GaN and SiC, ten of this method's conduction edges were within about 0.8 eV, as often high as low. MgO's was about 3 eV too low, and that of an oxide of Al and Ti 1.5 eV too high. So a change in the barrier for electrons between insulators was no better than predicting none.", "caveats": ["By our own rule, a cell is partly crystallised if its cations' strongest Bragg peak is over half a perfect crystal's. Glassy ones have 0.15 to 0.4 of it, and some lie between.", "The hybrid's gaps of these glasses can miss those of real films by about 2 eV either way. Silica's is 9.9 eV against a measured 8.9 (Afanas'ev and Stesmans, 2000), and MgO's barriers on GaN are 2.3 eV for holes and 0.1 for electrons, against a measured 1.2 and 2.8 (Supardan and colleagues, 2019)."], "quench_ps": 13.8, "partly_crystallised": false, "density_g_cm3": 9.168, "optical_permittivity_zz": 5.033, "gap_ev": {"r2scan": 3.438, "hse06": 4.289, "dielectric_dependent_pbe0": 4.617, "dielectric_dependent_pbe0_with_vibrations": 4.468}, "cations": {"Al": {"anions_around": 4.0, "median_bond_angstrom": 1.833}, "Hf": {"anions_around": 6.286, "median_bond_angstrom": 2.133}}, "largest_force_left_ev_angstrom": 0.041, "structure_from_learned_potential": {"lattice_angstrom": [[11.015, 0.0, 0.0], [0.0, 11.015, 0.0], [0.0, 0.0, 11.015]], "sites_fractional": [["Hf", 0.1222, 0.1138, 0.8504], ["O", 0.1156, 0.2248, 0.0112], ["O", 0.0945, 0.7364, 0.9988], ["Hf", 0.3489, 0.0963, 0.5789], ["Hf", 0.4244, 0.7245, 0.1368], ["O", 0.9577, 0.8977, 0.3403], ["N", 0.5276, 0.7661, 0.5475], ["Hf", 0.1836, 0.6461, 0.3421], ["N", 0.3405, 0.3178, 0.1629], ["O", 0.3438, 0.6354, 0.9815], ["O", 0.7598, 0.6336, 0.5246], ["O", 0.5483, 0.1127, 0.6005], ["N", 0.2106, 0.7897, 0.4665], ["N", 0.927, 0.0619, 0.5272], ["Hf", 0.2729, 0.9339, 0.3551], ["Al", 0.4332, 0.5614, 0.3464], ["Hf", 0.2634, 0.4719, 0.0804], ["O", 0.6239, 0.4502, 0.6179], ["Hf", 0.684, 0.6127, 0.1768], ["Hf", 0.741, 0.2818, 0.2316], ["N", 0.1497, 0.5022, 0.9168], ["Hf", 0.0201, 0.0908, 0.3736], ["Hf", 0.6012, 0.273, 0.6776], ["Hf", 0.0923, 0.8995, 0.5899], ["O", 0.196, 0.7897, 0.7136], ["O", 0.762, 0.219, 0.0505], ["O", 0.816, 0.5859, 0.0425], ["Hf", 0.8571, 0.7365, 0.7534], ["N", 0.3246, 0.5852, 0.2233], ["N", 0.2902, 0.1477, 0.7744], ["N", 0.6101, 0.2368, 0.8576], ["O", 0.0652, 0.2598, 0.3469], ["Hf", 0.3807, 0.0028, 0.8781], ["Hf", 0.6502, 0.8236, 0.9351], ["N", 0.424, 0.6278, 0.7402], ["Hf", 0.9336, 0.2713, 0.0074], ["O", 0.5701, 0.1992, 0.1645], ["N", 0.665, 0.7824, 0.7515], ["N", 0.5444, 0.6607, 0.2907], ["Hf", 0.2583, 0.1558, 0.1144], ["Al", 0.3224, 0.32, 0.7825], ["O", 0.9096, 0.3451, 0.1704], ["Al", 0.4526, 0.5457, 0.8842], ["Hf", 0.6033, 0.634, 0.6569], ["Hf", 0.3045, 0.409, 0.522], ["Hf", 0.5163, 0.0142, 0.1487], ["O", 0.4177, 0.9691, 0.4647], ["Hf", 0.7401, 0.1064, 0.4607], ["N", 0.5851, 0.6887, 0.0441], ["N", 0.0926, 0.5091, 0.1652], ["Hf", 0.5927, 0.9288, 0.6577], ["Hf", 0.001, 0.5684, 0.0193], ["Hf", 0.4516, 0.2576, 0.3078], ["Hf", 0.5851, 0.8275, 0.3763], ["O", 0.3982, 0.9284, 0.7], ["O", 0.2167, 0.4105, 0.6886], ["O", 0.6021, 0.4784, 0.9165], ["O", 0.6293, 0.2395, 0.3811], ["O", 0.0466, 0.9965, 0.7398], ["N", 0.1831, 0.0354, 0.4921], ["O", 0.9593, 0.4638, 0.6027], ["O", 0.4398, 0.8692, 0.255], ["O", 0.9949, 0.6252, 0.3634], ["N", 0.3814, 0.394, 0.9212], ["O", 0.4196, 0.1303, 0.0108], ["N", 0.7752, 0.2546, 0.5981], ["O", 0.7006, 0.9275, 0.5016], ["O", 0.333, 0.2339, 0.4546], ["Hf", 0.0405, 0.4396, 0.7609], ["N", 0.211, 0.9942, 0.9733], ["O", 0.9043, 0.1283, 0.8888], ["Hf", 0.8999, 0.1392, 0.6849], ["O", 0.8299, 0.809, 0.9141], ["O", 0.3748, 0.0889, 0.2505], ["O", 0.1667, 0.4673, 0.4147], ["O", 0.0399, 0.2534, 0.7487], ["O", 0.4543, 0.4163, 0.3988], ["O", 0.57, 0.9811, 0.852], ["O", 0.4215, 0.3198, 0.6543], ["O", 0.2069, 0.8015, 0.22], ["O", 0.9431, 0.9576, 0.0926], ["O", 0.8212, 0.4165, 0.3641], ["O", 0.0115, 0.6374, 0.7951], ["Hf", 0.8765, 0.7457, 0.4215], ["Hf", 0.8154, 0.9474, 0.2174], ["O", 0.7545, 0.0337, 0.732], ["N", 0.9091, 0.4197, 0.9066], ["O", 0.6345, 0.4257, 0.1585], ["N", 0.757, 0.7698, 0.2777], ["Hf", 0.1078, 0.8975, 0.0954], ["O", 0.6348, 0.9905, 0.2882], ["Hf", 0.0086, 0.4234, 0.3119], ["Hf", 0.3506, 0.7461, 0.605], ["Hf", 0.194, 0.6733, 0.8592], ["Al", 0.7615, 0.504, 0.909], ["N", 0.8383, 0.1203, 0.2995], ["O", 0.4432, 0.8875, 0.0226], ["O", 0.9361, 0.8008, 0.5944], ["O", 0.7707, 0.5752, 0.7655], ["Hf", 0.7189, 0.0967, 0.9075], ["O", 0.1517, 0.0374, 0.2271], ["O", 0.686, 0.9734, 0.0553], ["Hf", 0.5317, 0.3175, 0.0105], ["Hf", 0.7954, 0.4425, 0.5414], ["O", 0.3441, 0.5947, 0.482]]}, "structure_after_r2scan": {"lattice_angstrom": [[11.019, 0.18, -0.034], [0.18, 11.127, -0.017], [-0.034, -0.017, 10.892]], "sites_fractional": [["Hf", 0.1264, 0.1188, 0.8458], ["O", 0.1158, 0.2275, 0.0088], ["O", 0.101, 0.7401, 0.9916], ["Hf", 0.3443, 0.0913, 0.5773], ["Hf", 0.4231, 0.724, 0.1367], ["O", 0.9547, 0.8905, 0.3456], ["N", 0.5266, 0.7651, 0.5513], ["Hf", 0.1823, 0.645, 0.3381], ["N", 0.3291, 0.3151, 0.1704], ["O", 0.3451, 0.6342, 0.9813], ["O", 0.7594, 0.6352, 0.5315], ["O", 0.5455, 0.1125, 0.5988], ["N", 0.2084, 0.7925, 0.4591], ["N", 0.9285, 0.0542, 0.5265], ["Hf", 0.2737, 0.9334, 0.3501], ["Al", 0.4337, 0.5594, 0.3485], ["Hf", 0.2625, 0.4705, 0.0825], ["O", 0.6254, 0.4506, 0.6191], ["Hf", 0.6842, 0.6086, 0.1843], ["Hf", 0.7422, 0.2822, 0.2336], ["N", 0.1502, 0.5042, 0.9155], ["Hf", 0.0207, 0.0993, 0.373], ["Hf", 0.6003, 0.2716, 0.673], ["Hf", 0.0824, 0.9041, 0.5815], ["O", 0.1909, 0.7892, 0.7082], ["O", 0.7585, 0.2276, 0.0464], ["O", 0.8161, 0.5822, 0.0492], ["Hf", 0.8542, 0.7318, 0.7519], ["N", 0.3257, 0.5834, 0.2223], ["N", 0.2943, 0.1528, 0.7724], ["N", 0.6108, 0.2315, 0.8531], ["O", 0.0495, 0.2681, 0.3779], ["Hf", 0.386, 0.0048, 0.8779], ["Hf", 0.65, 0.8218, 0.9407], ["N", 0.4169, 0.6294, 0.7408], ["Hf", 0.9326, 0.2738, 0.0068], ["O", 0.5705, 0.1988, 0.1659], ["N", 0.6613, 0.7815, 0.7558], ["N", 0.5414, 0.6599, 0.2955], ["Hf", 0.2591, 0.1562, 0.1129], ["Al", 0.3253, 0.3226, 0.7839], ["O", 0.9176, 0.3326, 0.1777], ["Al", 0.4516, 0.5425, 0.8841], ["Hf", 0.5999, 0.6326, 0.6619], ["Hf", 0.3038, 0.4103, 0.5221], ["Hf", 0.5197, 0.0149, 0.1506], ["O", 0.4183, 0.9622, 0.4638], ["Hf", 0.7392, 0.0995, 0.4598], ["N", 0.5866, 0.6874, 0.0485], ["N", 0.089, 0.5157, 0.1649], ["Hf", 0.591, 0.9265, 0.6574], ["Hf", 0.0015, 0.5778, 0.0142], ["Hf", 0.4493, 0.256, 0.3095], ["Hf", 0.5826, 0.8258, 0.3786], ["O", 0.3958, 0.9304, 0.6994], ["O", 0.2138, 0.4091, 0.6883], ["O", 0.6039, 0.4764, 0.9146], ["O", 0.6314, 0.2394, 0.3827], ["O", 0.0538, 0.0019, 0.7351], ["N", 0.1836, 0.0362, 0.4882], ["O", 0.9571, 0.4616, 0.5966], ["O", 0.4433, 0.8707, 0.2512], ["O", 0.9932, 0.6238, 0.3659], ["N", 0.3849, 0.3935, 0.9254], ["O", 0.4218, 0.1307, 0.0118], ["N", 0.7757, 0.2537, 0.5921], ["O", 0.7016, 0.9213, 0.5045], ["O", 0.3336, 0.2347, 0.4602], ["Hf", 0.039, 0.4402, 0.7589], ["N", 0.2165, 0.9983, 0.9715], ["O", 0.9069, 0.1295, 0.8888], ["Hf", 0.9005, 0.1405, 0.6836], ["O", 0.8313, 0.7984, 0.9182], ["O", 0.3751, 0.0894, 0.2521], ["O", 0.168, 0.469, 0.4095], ["O", 0.0368, 0.2556, 0.7472], ["O", 0.4524, 0.4142, 0.3983], ["O", 0.5746, 0.9828, 0.8504], ["O", 0.4256, 0.3343, 0.6585], ["O", 0.215, 0.8036, 0.2116], ["O", 0.9439, 0.9499, 0.0922], ["O", 0.8136, 0.4294, 0.3572], ["O", 0.0124, 0.6355, 0.7892], ["Hf", 0.8729, 0.7431, 0.4257], ["Hf", 0.8186, 0.9415, 0.2198], ["O", 0.7581, 0.0354, 0.7294], ["N", 0.9123, 0.4231, 0.9088], ["O", 0.6324, 0.4241, 0.1597], ["N", 0.7534, 0.7683, 0.2794], ["Hf", 0.1126, 0.8989, 0.0874], ["O", 0.636, 0.9903, 0.294], ["Hf", 0.0053, 0.4302, 0.3152], ["Hf", 0.3462, 0.7502, 0.6013], ["Hf", 0.2002, 0.6698, 0.8519], ["Al", 0.7616, 0.5056, 0.9128], ["N", 0.838, 0.1163, 0.2976], ["O", 0.4521, 0.8877, 0.0194], ["O", 0.9339, 0.8007, 0.5972], ["O", 0.7705, 0.5739, 0.7679], ["Hf", 0.7238, 0.0936, 0.9063], ["O", 0.149, 0.0408, 0.2246], ["O", 0.6895, 0.9744, 0.0569], ["Hf", 0.5411, 0.3151, 0.0073], ["Hf", 0.7924, 0.441, 0.5395], ["O", 0.3406, 0.5953, 0.4823]]}, "run_times": ["r²SCAN and HSE06 on the channel's crystal in our DFT code (8 atoms): 8 s on 16 vCPUs (Intel Xeon).", "melt, quench and vibrations of the glass with PET-MAD, 6 runs (105 atoms): 884 to 3,028 s each on 4 vCPUs (AMD EPYC, Intel Xeon).", "r²SCAN relaxation of the glass in our DFT code, 6 runs (105 atoms): 165 to 512 s each on 16 vCPUs (AMD EPYC, Intel Xeon).", "levels of the glass in our DFT code, once with HSE06 and twice with dielectric-dependent PBE0, 6 runs (105 atoms): 536 to 952 s each on 16 vCPUs (AMD EPYC, Intel Xeon).", "melt and quench of the insulator on the channel with PET-MAD, 10 runs (278 atoms): 1,070 to 1,965 s each on 16 vCPUs (AMD EPYC, Intel Xeon).", "r²SCAN relaxation of the stack in our DFT code, 10 runs (374 atoms): 221 to 804 s each on 16 vCPUs (AMD EPYC, Intel Xeon)."]}